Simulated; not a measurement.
{"formula": "CrCm6Si2S14", "space_group": "P3", "property": "magnetic ordering temperature, exchange couplings and magnons", "method": {"name": "r²SCAN linear response, with a classical Monte Carlo", "program": "The DFT code and UppASD 6.0.2", "known_error": "On insulators it came within a fifth of the measured ordering temperature for 10 of 16 in our first test, but within a quarter for only 3 of 11 in a second, where it gave 0.5 to 5 times the measured one."}, "notes": ["These values belong to the calculated collinear order, which may well not be the real one, and another order would have others.", "The spins are turned slightly, with all the electrons free to relax, and the energy is mapped on E = −Σ J e·e over pairs of unit vectors, so a positive J favours parallel spins.", "The response is on a k-mesh of 36 points, with 472 empty bands and a smearing of 0.05 eV.", "The Curie–Weiss temperature is much rougher than an ordering temperature, and can have the wrong sign where couplings compete.", "For Cr, Mn, Fe and Ni, r²SCAN's couplings are about 1.1 to 1.7 times too strong (judging by Alaei et al., arXiv:2504.15764). Classical spins order too low, which partly hides that in the temperature.", "An element's sites are numbered as they come in the structure.", "The remaining notes are on the crystal's structure and ground state.", "Nearly all the compounds of Cm from which the hull is built are copies of like elements' compounds, so a missing competing phase is likelier than usual.", "r²SCAN can choose the wrong magnetic order, or give one to a crystal that really has none."], "caution": "The crystal's structure or ground state is in some doubt; see the notes after the results.", "structure": {"cell": {"a": 10.046, "c": 5.698}, "sites": [["Cr", "1a", 0, 0, 0.0029], ["Cm", "3d", 0.1259, 0.3562, 0.7311], ["Cm", "3d", 0.3573, 0.2316, 0.2356], ["Si", "1b", "1/3", "2/3", 0.1425], ["Si", "1c", "2/3", "1/3", 0.6503], ["S", "1b", "1/3", "2/3", 0.5101], ["S", "1c", "2/3", "1/3", 0.0176], ["S", "3d", 0.0851, 0.245, 0.2408], ["S", "3d", 0.1098, 0.5867, 0.9991], ["S", "3d", 0.2447, 0.1569, 0.7655], ["S", "3d", 0.5223, 0.1101, 0.5057]], "relaxed_in": "r²SCAN", "starting_structure": "a guess, made by putting other elements into another crystal's structure, with its cell estimated from like compounds, by learned potentials and a fit to DFT's volumes"}, "values": {"neel_temperature_K": null}, "ground_state": {"method": "r²SCAN", "program": "dft", "energy_above_hull_meV_per_atom": 0, "magnetic_order": "antiferromagnetic"}, "notes_on_the_results": {"notes": ["Because of the f moments of Cm, none of the figures below is given as a value.", "In this calculation it is an insulator, with a gap of 0.47 eV. That is judged on a k-mesh, between whose points so narrow a gap may close. Its spins are Cr 3.75, Cm1 6.95 and Cm2 6.95 μB, as the DFT code shares out the whole cell's spin among its atoms, which gives them much of what they induce around them. Spin–orbit coupling is left out, and the functional describes the f moments of Cm badly, so what follows may be far from the truth.", "The chief couplings in meV, each with the first atom's number of such neighbours and how their spins lie: Cr–Cm2 −12.9 (3 at 3.42 Å, opposed), +1.0 (3 at 5.39 Å, parallel); Cr–Cm1 −16.0 (1 at 3.50 Å, opposed), −10.7 (2 at 3.50 Å, opposed); Cm1–Cm2 −1.9 to −1.1 (2 at 4.23 Å, opposed), −2.0 to −0.8 (2 at 4.26 Å, parallel); Cm1–Cm1 +0.35 (2 at 4.77 Å, 67% opposed); Cm2–Cm2 −1.1 (1.33 at 5.46 Å, parallel), −0.8 (0.667 at 5.46 Å, parallel). They are chosen by strength, number and nearness, and the strongest left out is Cm1–Cm1 −1.0 (2 at 5.44 Å, parallel).", "All of one atom's couplings add up to: Cr +81.3, Cm1 +11.3, Cm2 +12.3 meV. In such a sum each counts as positive where it favours this order. The model fades them out between 7 and 14 Å, and each sum is of the faded ones, though the chief couplings are given whole. Pairs that the crystal's symmetry relates have different couplings in this order, which no Heisenberg model on a rigid lattice would give. One cause may be that the order strains the cell, so that the pairs' lengths differ from those listed by up to 0.07 Å. The couplings are therefore averaged, and then add up to: Cr +81.6, Cm1 +11.3, Cm2 +12.2 meV. In the model, parallel spins lie 24 meV per spin above this order, with the structure held.", "Cooled in UppASD, the model ends in another collinear order, 0.38 meV per spin below this order. That gain is 3.3% of the cooled state's energy. In that state the Cm2–Cm2 pairs at 4.75 Å that are opposed in this order have a mean cosine of +1.00, and the Cm1–Cm1 pairs at 4.77 Å that are opposed in this order have a mean cosine of +1.00. That is for the averaged couplings. With those that were calculated, a small turn lowers this order's energy.", "In a classical Monte Carlo (UppASD) the cooled state orders at 33 K, against 129 K in mean field. That state isn't the collinear order that was calculated. The Curie–Weiss temperature is −71 K for these classical spins.", "With the same couplings, quantum spins that all had one S would have mean-field and Curie–Weiss temperatures (S + 1)/S times as large as these classical ones. But the model's moments differ in size, and if the real spins do too, no such factor holds.", "The remaining notes are on the crystal's structure and ground state.", "In its magnetic order, a distortion strains the crystal by up to 0.7% and shifts atoms by up to 0.08 Å, which is averaged out in the structure that is given.", "The ground state's band edges weren't searched for again with spin–orbit coupling, so its gap with that may be too wide.", "Without a U, the gap in r²SCAN of a compound with moments on an open d shell can be several times too narrow."]}, "run_times": {"this_property": ["r²SCAN single point (46 atoms, 3×3×3 k-mesh, spin-polarised, light settings): 4.1 min on 16 vCPUs (Intel Xeon).", "r²SCAN single point with exchange couplings (46 atoms, 36 k-points, spin-polarised): 74 min on 32 vCPUs (Intel Xeon).", "UppASD, classical Heisenberg Monte Carlo temperature scan with the model's ground state (14 spins and 1,112 couplings per cell, supercells of some thousands of spins): 34 s on 16 vCPUs (Intel Xeon).", "Together these used 41 vCPU-hours."]}}